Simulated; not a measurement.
{"formula": "ZnAlON", "space_group": "Pca2_1", "property": "band gap", "method": {"name": "HSE06, without phonons or spin–orbit coupling, but for the values that name the coupling", "program": "dft", "known_error": "In our tests on 150 semiconductors to which it gave 1 to 4 eV, HSE06 missed the measured gap by 0.3 eV on average, and was up to about 1 eV too narrow in ionic ones."}, "notes": ["HSE06's band edges were sought on its k-mesh, at points where the ground state's bands lie at or near their edges, and where its own levels pointed to a narrower gap. So a place that symmetry doesn't fix is usually taken from those bands, and is only rough.", "Coordinates of k are in the reciprocal axes of the conventional cell."], "structure": {"cell": {"a": 5.38, "b": 7.073, "c": 5.049}, "sites": [["Zn", "4a", 0.1588, 0.0651, 0], ["Al", "4a", 0.0774, 0.6168, 0.1065], ["O", "4a", 0.1296, 0.5533, 0.7621], ["N", "4a", 0.0265, 0.1465, 0.6612]], "relaxed_in": "r²SCAN", "starting_structure": "a calculated one from the Open Quantum Materials Database"}, "values": {"band_gap_eV": 2.72, "gap_type": "indirect, but nearly direct", "valence_top_at": "near k = (0.07, 0.03, 0.02)", "conduction_bottom_at": "Γ", "least_direct_gap_eV": 2.74, "least_direct_gap_at": "Γ", "band_gap_with_spin_orbit_eV": 2.7}, "ground_state": {"method": "r²SCAN", "program": "dft", "energy_above_hull_meV_per_atom": 65, "band_gap_eV": 1.84, "magnetic_order": "none"}, "notes_on_the_results": {"notes": ["At their nearest, the two edges' k-points lie 0.08 Å⁻¹ apart.", "The gap with spin–orbit coupling is HSE06's, less the 0.02 eV that the coupling takes from the gap in r²SCAN on this structure.", "The remaining notes are on the crystal's structure and ground state.", "The crystal lies 65 meV per atom above another structure of this formula, one from OQMD in space group Pmc2_1."]}, "run_times": {"this_property": ["HSE06 single point with band energies (16 atoms, 54 k-points, bands at 6 k-points): 41 s on 16 vCPUs (AMD EPYC).", "r²SCAN+SOC single point with band energies (16 atoms, 54 k-points, with a search for the band edges over many further k-points): 35 s on 16 vCPUs (AMD EPYC).", "Together these used 20 vCPU-minutes.", "Of these, the runs added for a study of the band edges with spin–orbit coupling (methods run: r²SCAN+SOC) used 9.3 vCPU-minutes.", "A calculation may also rest on runs that weren't added for it."]}}